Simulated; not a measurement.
{"formula": "Ca2NiC4", "space_group": "Ibam", "property": "Bader charges", "method": {"name": "r²SCAN, with Bader's analysis of the density", "program": "our DFT code", "known_error": "In our tests on over 100 crystals, our DFT code's and VASP's mean charges of an element differed by 0.01 e in the median, and by about 0.3 e at most, in perchlorates, where our DFT code's match a calculation with all the electrons."}, "notes": ["Sites are numbered by element in the order of the structure's list, and are given only where an element's atoms differ by 0.05 e or more.", "A Bader charge is not an oxidation state: in a salt it's usually smaller, and in an alloy it also counts how the atoms share the space.", "Our own script averages the atoms' charges, and gives any maximum of the density on a bond between two like atoms of a non-metal or metalloid to those atoms.", "The remaining notes are on the crystal's structure and ground state.", "In an intermetallic compound, boride, carbide or silicide of a transition metal, the gap in r²SCAN can be too wide as well as too narrow."], "values": {"mean_charges_e": {"Ca": 1.5, "Ni": 0.38, "C": -0.84}, "charges_of_unlike_sites_e": {"C1": -0.82, "C2": -0.87}, "mean_basin_volumes_Å3": {"Ca": 12.8, "Ni": 12.9, "C": 14.9}}, "structure": {"cell": {"a": 7.422, "b": 10.429, "c": 5.068}, "sites": [["Ca", "8j", 0.1736, 0.3575, 0], ["Ni", "4a", 0, 0, 0.25], ["C", "8j", 0.1684, 0.6293, 0], ["C", "8j", 0.17, 0.0859, 0]], "relaxed_in": "r²SCAN", "starting_structure": "a calculated one from the Alexandria database"}, "ground_state": {"method": "r²SCAN", "program": "our DFT code", "energy_above_hull_meV_per_atom": 111, "magnetic_order": "none"}, "run_times": {"this_property": ["Our DFT code, r²SCAN single point with Bader charges (14 atoms, 192 k-points): 50 s on 4 vCPUs (Intel Xeon)."]}}